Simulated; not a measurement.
{"formula": "Pd3Au2Zn4", "space_group": "C2/m", "property": "electric field gradients and quadrupole couplings", "method": {"name": "r²SCAN", "program": "our DFT code", "known_error": "These runs use's own PAW data, which differ from the ground state's."}, "notes": ["The gradients are for atoms at rest. Vzz is the tensor's principal value of largest size. A coupling is the size of eQVzz/h, for the isotope's tabulated quadrupole moment Q (Stone, IAEA, INDC(NDS)-0833, 2021). A site's number counts its element's sites in the structure's order.", "Spin–orbit coupling is left out, which can move the gradients at and beside Au. In our tests it moved some heavy elements' by next to nothing, and Bi's in Bi₂Se₃ by over half."], "caution": "Some of these results are doubtful; see the notes after them.", "values": {"sites": {"Pd1": {"Vzz_1e21_V_per_m2": 4.67, "asymmetry": 0.22, "isotope": "105Pd", "quadrupole_coupling_size_MHz": 74.5, "highest_NQR_line_MHz": 22.1}, "Pd2": {"Vzz_1e21_V_per_m2": 1.69, "asymmetry": 0.86, "isotope": "105Pd", "quadrupole_coupling_size_MHz": 27.0, "highest_NQR_line_MHz": 7.31}, "Au": {"Vzz_1e21_V_per_m2": 12.9, "asymmetry": 0.28, "Vzz_axis": "at 41° to its shortest bond (to Zn)", "isotope": "197Au", "quadrupole_coupling_size_MHz": 171, "highest_NQR_line_MHz": 86.6}, "Zn1": {"Vzz_1e21_V_per_m2": 2.82, "asymmetry": 0.09, "isotope": "67Zn", "quadrupole_coupling_size_MHz": 8.32, "highest_NQR_line_MHz": 2.49}, "Zn2": {"Vzz_1e21_V_per_m2": -2.46, "asymmetry": 0.47, "isotope": "67Zn", "quadrupole_coupling_size_MHz": 7.26, "highest_NQR_line_MHz": 2.1}}}, "structure": {"cell": {"a": 8.04, "b": 4.096, "c": 8.161, "beta": 98.81}, "sites": [["Pd", "2a", 0, 0, 0], ["Pd", "4i", 0.3346, 0, 0.4234], ["Au", "4i", 0.3371, 0, 0.7817], ["Zn", "4i", 0.0073, 0, 0.3435], ["Zn", "4i", 0.3326, 0, 0.1078]], "relaxed_in": "r²SCAN", "starting_structure": "a calculated one from the Alexandria database"}, "ground_state": {"method": "r²SCAN", "program": "our DFT code", "energy_above_hull_meV_per_atom": 45, "magnetic_order": "none"}, "notes_on_the_results": {"notes": ["By Löwdin's projections in our DFT code, Au's d orbitals hold 9.77 electrons, and dxy + dx²−y² − (dxz + dyz)/2 − dz² is 0.00, with z along the axis of Vzz. These counts move charge from anions to cations, so they compare only between sites with like neighbours, and to about 0.03 electron. A positive imbalance makes Vzz more positive, but uneven p orbitals, which aren't counted, often outweigh it.", "The gradient at Pd1 and Pd2 is what is left of large parts that cancel. In our repeats of gradients over 0.3 × 10²¹ V/m² that passed our other checks, our DFT code's and VASP's sizes differed by over a quarter at 3 of 36 sites of Pd.", "The gradient at Au is less sure than the known error says. Those of linear gold(I) were 11 to 38% too small, and those of square-planar gold(III) up to 1.9 mm/s off, most of all where the measured one is near zero.", "At Pd1, Pd2, Zn1 and Zn2, a coarser mesh of k-points may change the gradient by up to a quarter, or by 0.04 × 10²¹ V/m² where it is small.", "Where the asymmetry is near 1, Vzz's sign and axis say little."]}, "run_times": {"this_property": ["Our DFT code, r²SCAN single point with electric field gradients (9 atoms, 3,000 k-points): 82 s on 16 vCPUs (Intel Xeon).", "Our DFT code, r²SCAN single point with electric field gradients on a coarser k-mesh as a check (9 atoms, 1,440 k-points): 36 s on 4 vCPUs (Intel Xeon).", "Our DFT code, r²SCAN single point (9 atoms, 648 k-points): 22 s on 16 vCPUs (AMD EPYC).", "Together these used 30 vCPU-minutes."]}}